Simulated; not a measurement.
{"formula": "CdAlSbSe", "space_group": "R3m", "property": "lattice thermal conductivity", "of": {"temperature_K": 300}, "method": {"name": "the phonons' Boltzmann equation with three-phonon, four-phonon and isotope scattering, and wave-like tunnelling between branches, on forces from r²SCAN+rVV10", "program": "The DFT code, phono3py 4.13 and FourPhonon 1.3, with our own scripts for the force constants", "known_error": "In our test of r²SCAN near 300 K on 44 crystals that are bonded in three dimensions, it lay typically 13% above single crystals' measured values and 50% above polycrystals', and one in ten was off by a factor of 2."}, "notes": ["The crystal is taken as perfectly ordered, and any mixing of its elements on one kind of site, as in a solid solution, would usually lower the conductivity, and greatly if their masses differ widely.", "The conductivity is a mean over directions, for the perfect lattice as it is at 0 K, whether or not that survives to this temperature.", "The force constants were fitted to the forces in 150 randomly displaced supercells, with Born charges found by perturbation theory with r²SCAN.", "The strongest bonds set the cubic forces' share, which says little of a loosely held atom.", "The carriers' medians are weighted by the heat that each mode carries, and that of the free path needn't be the product of the other two. These medians follow whichever modes still carry the heat, so more scattering can raise them.", "Branches are counted from the lowest at each wavevector.", "The phonons' mesh has 3,249 wavevectors, and a listed mode's share of the heat is that of all its equivalent wavevectors together. The modes nearest Γ also stand for the longer waves that the mesh misses, so their shares, and those of the lowest frequencies, depend on the mesh. The four-phonon rates are sampled at random, so the lifetime and share of a mode that is scattered mostly that way can be far off.", "Tunnelling between branches is in the conductivity, and is left out of the shares of the heat and of the medians.", "The grains' walls are taken to scatter every phonon. The values by axis within one grain have the bulk crystal's tunnelling.", "Wavevectors q are in the reciprocal axes of the conventional cell.", "The values leave out spin–orbit coupling.", "The remaining notes are on the crystal's structure and ground state.", "Without spin–orbit coupling, a narrow gap in r²SCAN+rVV10 of a compound of Sb, Te, Hg or Tl can be too wide as well as too narrow.", "With spin–orbit coupling a gap in r²SCAN+rVV10 is usually too narrow, so it needn't be nearer the real one than the gap without."], "values": {"conductivity_W_per_m_K": 8.8, "conductivity_by_axis_W_per_m_K": {"a": 9.4, "b": 9.4, "c": 7.7}, "isotopically_pure_conductivity_W_per_m_K": 9.0, "conductivity_in_100_nm_grains_W_per_m_K": 4.5, "conductivity_by_axis_within_one_100_nm_grain_W_per_m_K": {"a": 5.0, "b": 5.0, "c": 3.5}, "frequency_below_which_heat_is_carried_in_100_nm_grains_cm-1": {"50%": 58, "90%": 102}, "percent_of_heat_by_the_lowest_three_branches_in_100_nm_grains": 56, "lattice_thermal_diffusivity_mm2_per_s": 6.5, "isochoric_heat_capacity_MJ_per_m3_K": 1.35, "heat_carriers": {"median_free_path_nm": 73, "median_speed_km_per_s": 1.9, "median_lifetime_ps": 35, "percent_of_heat_capacity_that_carries_half_the_heat": 1.7}, "frequency_below_which_heat_is_carried_cm-1": {"50%": 39, "90%": 82}, "percent_of_heat_by_frequency_cm-1": {"0 to 20": 20, "20 to 40": 31, "40 to 60": 19, "60 to 80": 18, "80 to 100": 6, "100 to 120": 1, "over 120": 4}, "percent_of_heat_by_branch": {"1": 22, "2": 27, "3": 22, "4": 14, "5": 11, "6": 2, "7 to 12": 2}, "modes_that_carry_the_most_heat": [{"branch": 2, "at": "q = (1/19, 0, 0)", "equivalent_wavevectors": 6, "frequency_cm-1": 10, "speed_km_per_s": 2.2, "lifetime_ps": 920, "percent_of_heat": 5.8}, {"branch": 1, "at": "q = (1/19, 0, 0)", "equivalent_wavevectors": 6, "frequency_cm-1": 9, "speed_km_per_s": 2.1, "lifetime_ps": 670, "percent_of_heat": 3.9}, {"branch": 3, "at": "q = (1/19, 0, 0)", "equivalent_wavevectors": 6, "frequency_cm-1": 20, "speed_km_per_s": 4.2, "lifetime_ps": 160, "percent_of_heat": 3.6}, {"branch": 3, "at": "q = (1/19, 0, 1/3)", "equivalent_wavevectors": 6, "frequency_cm-1": 28, "speed_km_per_s": 3.9, "lifetime_ps": 100, "percent_of_heat": 2.0}, {"branch": 3, "at": "q = (0, 1/19, 1/3)", "equivalent_wavevectors": 6, "frequency_cm-1": 30, "speed_km_per_s": 4.0, "lifetime_ps": 92, "percent_of_heat": 1.8}, {"branch": 1, "at": "q = (1/19, 0, 1/3)", "equivalent_wavevectors": 6, "frequency_cm-1": 16, "speed_km_per_s": 2.2, "lifetime_ps": 310, "percent_of_heat": 1.8}, {"branch": 1, "at": "q = (0, 1/19, 1/3)", "equivalent_wavevectors": 6, "frequency_cm-1": 12, "speed_km_per_s": 1.6, "lifetime_ps": 440, "percent_of_heat": 1.5}, {"branch": 2, "at": "q = (1/19, 0, 1/3)", "equivalent_wavevectors": 6, "frequency_cm-1": 17, "speed_km_per_s": 2.2, "lifetime_ps": 210, "percent_of_heat": 1.3}], "heat_capacity_weighted_anharmonic_linewidth_percent_of_frequency": 1.1, "cubic_forces_at_classical_thermal_displacements_percent_of_harmonic": 19, "four_phonon_percent_of_heat_carrying_phonons_scattering": 20, "tunnelling_percent_of_conductivity": 1}, "structure": {"cell": {"a": 4.331, "c": 21.153}, "sites": [["Cd", "3a", 0, 0, 0], ["Al", "3a", 0, 0, 0.4951], ["Sb", "3a", 0, 0, 0.8693], ["Se", "3a", 0, 0, 0.3805]], "relaxed_in": "r²SCAN+rVV10", "starting_structure": "a calculated one, made by putting other elements into a structure from the Materials Project or the Crystallography Open Database and relaxing it with the learned potential PET-OMat"}, "ground_state": {"method": "r²SCAN+rVV10", "program": "dft", "energy_above_hull_meV_per_atom": 0, "magnetic_order": "none"}, "notes_on_the_results": {"notes": ["The conductivity would be 27% higher without four-phonon scattering, and 2% lower in the relaxation-time approximation.", "Our own correction for the longest sound waves, which phono3py's mesh samples poorly, gives 11% of the conductivity.", "By the fitted force constants, the lowest optical mode at Γ is 43 cm⁻¹, moving the atoms mostly perpendicular to c, with 46% of its kinetic energy on Sb, 33% on Cd and 12% on Se; and the lowest mode of the waves that double the cell, at q = (0, 0, 3/2), is 30 cm⁻¹, moving the atoms mostly perpendicular to c, with 47% of its kinetic energy on Cd, 26% on Se and 21% on Sb. Under 40 cm⁻¹ the fit can be off by tens of cm⁻¹, and can hide a weak instability.", "A separate calculation of its harmonic spectrum, by frozen waves, found no imaginary mode at its own wavevectors."]}, "run_times": {"this_property": ["Drawing of randomly displaced supercells: 1 s on 4 vCPUs (AMD EPYC).", "r²SCAN+rVV10 single point, 78 runs: from 8 s (24 atoms, 12 k-points) to 21 s (32 atoms, 18 k-points) on 16 vCPUs (AMD EPYC), summing to 15 min.", "r²SCAN+rVV10 single point, 76 runs: from 10 s (16 atoms, 2×2×2 k-mesh) to 32 s (28 atoms, 8 k-points) on 4 vCPUs (AMD EPYC), summing to 26 min.", "r²SCAN DFPT permittivity and Born charges with their ground state (4 atoms, 196 k-points, 784-point k-mesh for the density and further k-points of its own for the field's response): 2.1 min on 4 vCPUs (AMD EPYC).", "phono3py and FourPhonon, phonon Boltzmann transport with three-phonon scattering and randomly sampled four-phonon processes, after a fit of force constants to given forces (4 atoms, 3,249 three-phonon q-points): 2.0 min on 16 vCPUs (AMD EPYC).", "Together these used 6.5 vCPU-hours."]}}